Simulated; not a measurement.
{"formula": "Sc8NiCu2", "space_group": "C2/m", "property": "Bader charges", "method": {"name": "r²SCAN, with Bader's analysis of the density", "program": "our DFT code", "known_error": "In our tests on over 100 crystals, our DFT code's and VASP's mean charges of an element differed by 0.01 e in the median, and by about 0.3 e at most, in perchlorates, where our DFT code's match a calculation with all the electrons."}, "notes": ["Sites are numbered by element in the order of the structure's list, and are given only where an element's atoms differ by 0.05 e or more.", "A Bader charge is not an oxidation state: in a salt it's usually smaller, and in an alloy it also counts how the atoms share the space.", "Our own script averages the atoms' charges, and gives any maximum of the density on a bond between two like atoms of a non-metal or metalloid to those atoms.", "Electrons between the atoms, as in an electride, count as an atom's unless the density has a maximum there.", "The remaining notes are on the crystal's structure and ground state.", "r²SCAN can give a metal moments that are too large, or that the real one lacks, and can choose the wrong order."], "caution": "The crystal's structure or ground state is in some doubt; see the notes after the results.", "structure": {"cell": {"a": 15.855, "b": 4.723, "c": 6.218, "beta": 108.36}, "sites": [["Sc", "4i", 0.0923, 0, 0.4451], ["Sc", "4i", 0.1669, 0, 0.9733], ["Sc", "4i", 0.3024, 0, 0.6875], ["Sc", "4i", 0.4696, 0, 0.2113], ["Ni", "2a", 0, 0, 0], ["Cu", "4i", 0.3175, 0, 0.2886]], "relaxed_in": "r²SCAN", "starting_structure": "a calculated one from the Alexandria database"}, "values": {"mean_charges_e": {"Sc": 1.16, "Ni": -3.36, "Cu": -2.96}, "charges_of_unlike_sites_e": {"Sc1": 1.0, "Sc2": 1.28, "Sc3": 1.18, "Sc4": 1.17}, "mean_basin_volumes_Å3": {"Sc": 14.7, "Ni": 36.7, "Cu": 33.4}}, "ground_state": {"method": "r²SCAN", "program": "our DFT code", "energy_above_hull_meV_per_atom": 19, "magnetic_order": "ferromagnetic", "kind_of_order_is_decided_in_this_method": false}, "notes_on_the_results": {"notes": ["The remaining notes are on the crystal's structure and ground state.", "The magnetic order is undecided, since the lowest states are too close to rank with confidence."]}, "run_times": {"this_property": ["Our DFT code, r²SCAN single point with Bader charges (11 atoms, 432 k-points, spin-polarised): 74 s on 16 vCPUs (AMD EPYC)."]}}